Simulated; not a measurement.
{"material": "amorphous SiO₂/largely crystalline HfO₂ with an oxide layer of 75% In and 25% Lu", "family": "dipole layers between amorphous silica and largely crystalline hafnia", "design": {"dopant": "In", "codopant": "Lu", "share": 25}, "added_cations_1e14_per_cm2": {"In": 5.44, "Lu": 1.81}, "method": "Learned potentials made this structure. NEP89 quenched the two films, and PET-MAD relaxed them, and then, with every mass set to 25 u, melted the middle of the stack at 5000 K, held it at 3200 K for 4.5 ps, cooled it to 1400 K in 9 ps and then to 100 K, and relaxed it. r²SCAN at 500 eV (PAW, Γ point, dipole correction) then relaxed it for up to 12 steps, towards 0.12 eV/Å. Atoms tagged 0 stayed where the potentials put them, and those tagged 2 moved as one body. The undoped stacks' and crystalline oxides' values were calculated beforehand in the DFT code, with the same PAW files. A threshold shift is the vacuum step of a blank, which is the same stack with a layer of HfO₂, less this stack's.", "check_against_measurements": "This method missed its check: for six elements, differences between mean shifts were 0.32 V off, where 0.25 was allowed and predicting no change gives 0.44. That supports a large change's direction, and not its size. The other quantities are unchecked. No measured shift was compared for In. No measured shift was compared for Lu.", "limits": "There is no silicon channel, gate metal or fixed charge, and the layer was put at the interface by hand. The potentials have no explicit long-range electrostatics. PET-MAD's energies favour large dipoles more than r²SCAN's do, so it probably exaggerates differences between layers. The slab's free faces can set its gap. The melt's height is fixed by an assumed volume for each oxide, which the added thickness mostly repeats.", "note": "This is one small glass. Its step scatters from glass to glass by 0.6 to 1.2 V, depending on the layer, so only the mean of many is a prediction. A state's shares are as the DFT code divides it among the atoms, and another division would give other shares.", "zero_of_the_shifts": "The blank only adds HfO₂ to HfO₂, which should shift nothing, yet its vacuum step lies 0.26 ± 0.05 V from that of the stack with no layer, for an unknown cause. So the zero of these shifts is unsure by about that much, and those from the blank were mostly more negative than the measured ones. This layer's mean shift is negative from the blank and positive from the stack with no layer, so the calculation doesn't show which way it moves a threshold.", "threshold_shift_of_all_cells_V": {"mean": -0.205, "standard_error": 0.072, "cells": 127, "mean_from_the_stack_with_no_layer": 0.057}, "r2SCAN": {"vacuum_step_hafnia_less_silica_eV": -2.073, "slab_gap_eV": 3.19, "highest_filled_state_shares": {"O": 0.9, "Si": 0.03, "Hf": 0.0, "Lu": 0.06, "In": 0.0}, "lowest_empty_state_shares": {"O": 0.5, "Si": 0.0, "Hf": 0.28, "Lu": 0.0, "In": 0.22}, "threshold_shift_V": 0.212, "largest_force_left_eV_per_angstrom": 0.097, "dopants": {"In": {"effective_coordination_number": 5.01, "oxygen_bond_angstrom": 2.142, "share_of_its_oxygens_on_Si": 0.25, "share_of_its_oxygens_on_Hf": 0.75}, "Lu": {"effective_coordination_number": 5.24, "oxygen_bond_angstrom": 2.197, "share_of_its_oxygens_on_Si": 0.64, "share_of_its_oxygens_on_Hf": 0.64}}, "Si_O_Si_bridges": 38, "oxygens_on_one_Si": 18, "O_O_bonds": 0}, "structure_from_the_learned_potentials": {"cell_angstrom": [10.5, 10.5, 29.0], "elements": "O O O O Si O Si O O O O O Si O O Si Si Si O Si Si O O O Si O Si O O Si O O O Si O O O O O Si Si O O Si O O O O O Si Si O O O O O O Si Si O Si O O O Si Si O O Si O O Si O Hf Hf O O O O O O O O O O O O Hf O O Hf Hf O O O Hf Hf O O Hf O Hf Hf O Hf Hf Hf Hf O O Hf O Hf O O O O O O O O O O Hf O O O O Hf Hf Hf Hf O O O O Hf O Hf O O Hf O O O O Lu In In In In O O Lu In O O O O O In O O O", "tags": "01001111001000010100011011110001001000001110110010001011111100011010110121211222221112211222122211121112112111222212111121112122211212222221211111111111111111111111", "positions_angstrom": [[7.958, 3.794, 7.703], [6.402, 8.567, 10.005], [5.118, 6.359, 5.403], [9.864, 5.05, 6.152], [3.128, 9.093, 9.753], [0.766, 3.159, 9.943], [4.526, 3.532, 10.351], [9.432, 2.677, 17.806], [9.252, 0.925, 7.854], [0.346, 1.408, 5.721], [4.923, 7.922, 14.182], [6.62, 9.999, 7.717], [1.799, 3.466, 8.665], [5.679, 4.941, 7.491], [5.818, 0.955, 5.544], [0.736, 5.718, 12.603], [1.825, 1.175, 6.399], [6.973, 7.318, 10.781], [1.164, 7.209, 6.61], [4.845, 2.131, 6.094], [5.746, 4.946, 5.859], [6.049, 3.816, 9.73], [0.069, 9.624, 12.506], [1.703, 10.051, 6.404], [1.756, 2.755, 13.636], [5.352, 10.0, 12.604], [5.227, 9.51, 14.121], [10.268, 0.174, 10.111], [5.318, 7.782, 7.732], [0.31, 5.913, 7.184], [3.46, 8.271, 6.058], [4.614, 2.039, 10.905], [8.858, 8.914, 8.883], [5.643, 9.071, 8.666], [3.224, 2.573, 13.1], [2.117, 8.838, 8.483], [7.311, 4.863, 5.394], [4.976, 3.59, 5.342], [1.847, 2.175, 7.687], [2.095, 8.552, 6.884], [9.545, 7.58, 9.439], [10.084, 6.092, 13.648], [2.167, 9.879, 10.815], [9.296, 1.217, 6.225], [6.562, 9.976, 14.969], [3.281, 3.746, 9.298], [4.357, 10.012, 8.984], [9.771, 6.56, 8.209], [8.386, 6.818, 10.327], [6.4, 3.652, 8.175], [5.002, 7.804, 6.132], [8.697, 2.614, 5.648], [0.233, 8.058, 10.428], [8.28, 0.032, 5.675], [1.053, 3.962, 12.678], [9.253, 3.012, 11.911], [4.407, 4.581, 11.608], [8.916, 0.058, 9.21], [0.158, 0.142, 13.773], [2.079, 6.486, 12.749], [6.719, 10.214, 6.079], [3.318, 1.574, 5.821], [5.481, 2.404, 7.604], [0.955, 1.447, 13.209], [0.58, 9.582, 10.977], [8.514, 4.124, 6.206], [3.782, 7.836, 10.488], [6.064, 8.851, 5.455], [0.006, 3.721, 11.258], [4.139, 10.337, 15.148], [1.253, 4.799, 7.916], [9.355, 5.952, 15.099], [6.377, 2.426, 21.834], [10.375, 0.92, 17.844], [7.842, 2.423, 23.227], [7.264, 2.225, 15.726], [4.361, 1.741, 17.545], [1.124, 5.926, 21.837], [1.125, 9.43, 21.834], [1.127, 2.429, 21.844], [9.1, 9.439, 21.636], [3.888, 7.68, 23.593], [1.696, 1.172, 16.968], [4.75, 5.35, 14.175], [8.68, 4.425, 15.107], [6.694, 4.172, 23.656], [3.852, 9.44, 21.637], [5.706, 1.101, 16.099], [0.572, 0.125, 19.605], [3.887, 4.178, 23.604], [5.264, 7.674, 22.127], [7.847, 5.923, 23.226], [3.143, 5.209, 16.645], [1.45, 7.679, 23.646], [9.103, 2.427, 21.644], [5.258, 0.676, 22.126], [1.675, 6.655, 17.095], [2.97, 3.504, 18.748], [8.073, 4.919, 18.735], [0.008, 0.679, 22.129], [5.188, 0.617, 20.028], [2.41, 9.729, 16.279], [8.476, 2.77, 19.577], [6.7, 7.674, 23.652], [9.682, 5.943, 19.457], [2.949, 5.3, 19.747], [7.847, 9.428, 23.223], [4.774, 2.485, 19.341], [8.671, 0.848, 19.557], [4.541, 2.801, 15.359], [2.597, 5.926, 23.223], [6.374, 9.425, 21.837], [2.595, 2.427, 23.231], [9.134, 4.178, 23.6], [1.023, 9.883, 14.907], [1.443, 0.676, 23.655], [1.64, 3.232, 15.154], [10.069, 4.08, 20.142], [5.713, 7.865, 17.231], [1.042, 5.581, 18.764], [9.134, 0.676, 23.601], [3.042, 7.736, 15.998], [4.943, 4.481, 19.998], [4.689, 6.493, 15.832], [6.691, 0.676, 23.652], [8.255, 7.07, 15.398], [3.885, 0.679, 23.599], [1.446, 4.18, 23.658], [0.012, 7.679, 22.124], [5.197, 9.396, 18.821], [2.971, 3.071, 16.656], [0.011, 4.176, 22.132], [6.394, 10.379, 17.587], [9.101, 5.929, 21.64], [9.139, 7.68, 23.593], [3.854, 5.924, 21.64], [2.596, 9.431, 23.221], [3.852, 2.431, 21.645], [5.259, 4.172, 22.131], [5.942, 5.258, 16.966], [6.376, 5.922, 21.841], [4.876, 3.515, 13.408], [9.243, 9.911, 17.329], [1.152, 8.588, 17.499], [5.544, 7.754, 19.996], [9.256, 0.718, 14.308], [7.641, 8.786, 16.428], [1.87, 8.954, 19.497], [9.056, 9.312, 19.457], [8.459, 2.575, 13.874], [7.551, 3.907, 16.865], [6.28, 6.682, 11.978], [6.639, 2.776, 18.709], [4.13, 6.738, 12.312], [6.404, 6.323, 18.738], [0.078, 7.774, 20.052], [3.385, 9.717, 18.241], [6.544, 2.435, 13.004], [0.033, 5.371, 11.153], [7.664, 0.591, 10.07], [6.236, 0.961, 11.453], [3.041, 7.053, 18.964], [0.014, 6.037, 16.247], [8.262, 7.508, 18.778]]}, "structure_after_r2SCAN": {"cell_angstrom": [10.5, 10.5, 29.0], "elements": "O O O O Si O Si O O O O O Si O O Si Si Si O Si Si O O O Si O Si O O Si O O O Si O O O O O Si Si O O Si O O O O O Si Si O O O O O O Si Si O Si O O O Si Si O O Si O O Si O Hf Hf O O O O O O O O O O O O Hf O O Hf Hf O O O Hf Hf O O Hf O Hf Hf O Hf Hf Hf Hf O O Hf O Hf O O O O O O O O O O Hf O O O O Hf Hf Hf Hf O O O O Hf O Hf O O Hf O O O O Lu In In In In O O Lu In O O O O O In O O O", "tags": "01001111001000010100011011110001001000001110110010001011111100011010110121211222221112211222122211121112112111222212111121112122211212222221211111111111111111111111", "positions_angstrom": [[7.958, 3.794, 7.703], [6.417, 8.568, 9.999], [5.118, 6.359, 5.403], [9.864, 5.05, 6.152], [3.137, 9.086, 9.737], [0.794, 3.113, 9.928], [4.509, 3.529, 10.283], [9.544, 2.627, 17.591], [9.252, 0.925, 7.854], [0.346, 1.408, 5.721], [4.996, 7.858, 14.034], [6.62, 9.999, 7.717], [1.799, 3.466, 8.665], [5.679, 4.941, 7.491], [5.818, 0.955, 5.544], [0.7, 5.741, 12.461], [1.825, 1.175, 6.399], [6.981, 7.303, 10.752], [1.164, 7.209, 6.61], [4.845, 2.131, 6.094], [5.746, 4.946, 5.859], [6.054, 3.801, 9.727], [0.054, 9.612, 12.451], [1.703, 10.051, 6.404], [1.694, 2.791, 13.556], [5.315, 9.934, 12.429], [5.264, 9.447, 13.944], [10.312, 0.166, 10.066], [5.318, 7.782, 7.732], [0.31, 5.913, 7.184], [3.46, 8.271, 6.058], [4.576, 2.049, 10.873], [8.858, 8.914, 8.883], [5.643, 9.071, 8.666], [3.14, 2.601, 12.977], [2.117, 8.838, 8.483], [7.311, 4.863, 5.394], [4.976, 3.59, 5.342], [1.847, 2.175, 7.687], [2.095, 8.552, 6.884], [9.558, 7.583, 9.429], [10.02, 6.166, 13.451], [2.193, 9.862, 10.817], [9.296, 1.217, 6.225], [6.612, 9.938, 14.746], [3.294, 3.764, 9.226], [4.357, 10.012, 8.984], [9.771, 6.56, 8.209], [8.413, 6.842, 10.342], [6.4, 3.652, 8.175], [5.002, 7.804, 6.132], [8.697, 2.614, 5.648], [0.265, 8.046, 10.4], [8.28, 0.032, 5.675], [0.956, 3.989, 12.623], [9.193, 3.017, 11.775], [4.353, 4.578, 11.522], [8.94, 0.052, 9.196], [0.149, 0.14, 13.7], [2.06, 6.472, 12.646], [6.719, 10.214, 6.079], [3.318, 1.574, 5.821], [5.481, 2.404, 7.604], [0.865, 1.493, 13.143], [0.603, 9.572, 10.938], [8.514, 4.124, 6.206], [3.796, 7.812, 10.426], [6.064, 8.851, 5.455], [-0.028, 3.72, 11.174], [4.19, 10.268, 14.973], [1.253, 4.799, 7.916], [9.353, 5.92, 14.912], [6.53, 2.36, 21.613], [10.471, 0.869, 17.648], [7.995, 2.358, 23.006], [7.304, 2.188, 15.564], [4.462, 1.684, 17.378], [1.277, 5.861, 21.616], [1.278, 9.365, 21.613], [1.28, 2.364, 21.623], [9.253, 9.374, 21.415], [4.041, 7.614, 23.372], [1.81, 1.136, 16.809], [4.774, 5.273, 14.055], [8.742, 4.377, 14.918], [6.848, 4.106, 23.435], [4.004, 9.375, 21.417], [5.759, 1.06, 15.899], [0.706, 0.072, 19.408], [4.04, 4.112, 23.383], [5.417, 7.609, 21.906], [8.0, 5.858, 23.005], [3.24, 5.166, 16.543], [1.603, 7.613, 23.425], [9.256, 2.362, 21.424], [5.411, 0.611, 21.905], [1.736, 6.592, 16.853], [3.067, 3.429, 18.604], [8.205, 4.866, 18.525], [0.162, 0.614, 21.908], [5.32, 0.549, 19.822], [2.504, 9.668, 16.101], [8.605, 2.72, 19.369], [6.853, 7.609, 23.431], [9.82, 5.881, 19.232], [3.114, 5.276, 19.508], [8.0, 9.362, 23.002], [4.899, 2.42, 19.152], [8.822, 0.801, 19.332], [4.542, 2.704, 15.187], [2.75, 5.861, 23.002], [6.527, 9.36, 21.616], [2.748, 2.362, 23.01], [9.287, 4.113, 23.379], [1.069, 9.894, 14.797], [1.596, 0.611, 23.434], [1.643, 3.261, 15.08], [10.209, 4.023, 19.922], [5.815, 7.826, 17.04], [1.182, 5.553, 18.541], [9.287, 0.61, 23.38], [3.11, 7.68, 15.792], [5.089, 4.431, 19.78], [4.771, 6.433, 15.674], [6.844, 0.611, 23.431], [8.218, 6.988, 15.255], [4.038, 0.614, 23.379], [1.599, 4.115, 23.437], [0.165, 7.614, 21.903], [5.305, 9.335, 18.607], [3.019, 2.989, 16.528], [0.164, 4.11, 21.911], [6.487, 10.328, 17.378], [9.254, 5.864, 21.419], [9.292, 7.615, 23.372], [4.007, 5.859, 21.419], [2.749, 9.366, 23.0], [4.005, 2.366, 21.424], [5.412, 4.107, 21.91], [6.026, 5.195, 16.794], [6.528, 5.857, 21.62], [4.85, 3.45, 13.262], [9.36, 9.845, 17.13], [1.247, 8.523, 17.318], [5.687, 7.701, 19.791], [9.239, 0.664, 14.258], [7.728, 8.784, 16.211], [1.999, 8.895, 19.287], [9.191, 9.251, 19.242], [8.458, 2.512, 13.706], [7.644, 3.86, 16.686], [6.271, 6.57, 11.877], [6.766, 2.709, 18.519], [4.13, 6.686, 12.22], [6.544, 6.285, 18.521], [0.21, 7.711, 19.844], [3.5, 9.689, 18.027], [6.513, 2.355, 12.906], [0.031, 5.36, 11.007], [7.7, 0.593, 10.051], [6.195, 0.926, 11.329], [3.187, 7.041, 18.763], [0.047, 6.026, 16.026], [8.396, 7.448, 18.581]]}, "run_times": ["melt and quench of 2 cells with the learned potential PET-MAD, 64 runs (164 atoms): 2,206 to 5,253 s each on 4 vCPUs (AMD EPYC, Intel Xeon).", "r²SCAN relaxation, 128 runs (164 atoms): 121 to 874 s each on 16 vCPUs (AMD EPYC, Intel Xeon).", "HSE06 single point, 4 runs (164 atoms): 380 to 559 s each on 16 vCPUs (AMD EPYC)."]}